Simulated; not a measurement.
{"formula": "Ag2OF2", "space_group": "C2/m", "property": "band gap and magnetic moments under pressure", "method": {"name": "r²SCAN, from cells of slightly less and more volume with the shape and atoms relaxed, at 0 K", "program": "dft", "known_error": "In our tests of r²SCAN on nine mostly stiff crystals without moments, the gap's dE/d ln V was on average 1.0 eV from the measured one and its dE/dP 7 meV per GPa, though a soft crystal's error per GPa can be many times that, and those tests say nothing of a magnet's slopes."}, "notes": ["The remaining notes are on the crystal's structure and ground state.", "Where the moments lie on non-metals, the gap in r²SCAN can be far narrower than a hybrid functional's.", "r²SCAN can choose the wrong magnetic order, or give one to a crystal that really has none."], "caution": "Some of these results are doubtful; see the notes after them.", "structure": {"cell": {"a": 14.534, "b": 3.359, "c": 6.675, "beta": 107.65}, "sites": [["Ag", "4i", 0.1457, 0, 0.3418], ["Ag", "4i", 0.1722, 0, 0.864], ["O", "4i", 0.0021, 0, 0.5951], ["F", "4i", 0.3143, 0, 0.3796], ["F", "4i", 0.3621, 0, 0.9173]], "relaxed_in": "r²SCAN", "starting_structure": "a calculated one from the Alexandria database"}, "values": {"gap_slope_with_pressure_meV_per_GPa": null, "gap_slope_with_log_volume_eV": null, "least_direct_gap_slope_with_log_volume_eV": null, "log_moment_slope_with_log_volume": 0.18, "hydrostatic_bulk_modulus_GPa": 21.4}, "ground_state": {"method": "r²SCAN", "program": "dft", "energy_above_hull_meV_per_atom": 63, "band_gap_eV": 0.53, "magnetic_order": "antiferromagnetic"}, "notes_on_the_results": {"notes": ["With 2% less and more volume (steps of 0.02 in ln V), and the shape and atoms relaxed, in the same magnetic order, the pressure changes by +0.44 and −0.41 GPa, which is a bulk modulus of 21.4 GPa. Each 1% of volume changes a by 0.24%, b by 0.77% and c by −0.32%, and the angles too.", "The r²SCAN gap changes by −29 meV when squeezed and by +2 meV when stretched. Those make no single slope. The squeezed side alone gives a dE/d ln V of 1.46 eV and the stretched side 0.11, and neither counts as a result.", "The least direct gap changes by −29 meV when squeezed and by +2 meV when stretched. Those make no single slope. The squeezed side alone gives a dE/d ln V of 1.45 eV and the stretched side 0.11, and neither counts as a result.", "The integral of the spin density's size, which is 0.20 μB per atom, changes by −0.37% when squeezed and by +0.34% when stretched, so d ln m/d ln V is 0.18.", "The remaining notes are on the crystal's structure and ground state.", "The crystal's relaxation began in space group P-1 with 10 atoms in the primitive cell, and ended within 0.03 Å of the higher symmetry of space group C2/m."]}, "run_times": {"this_property": ["r²SCAN relaxation in a fixed cell, 11 runs (20 atoms, 144 k-points, spin-polarised): from 56 s (3 steps) to 84 s (5 steps) on 16 vCPUs (AMD EPYC), summing to 13 min.", "r²SCAN single point with band energies, 3 runs (20 atoms, 144 k-points, bands at 82 k-points, spin-polarised): 26 to 34 s each on 16 vCPUs (AMD EPYC), summing to 93 s.", "Together these used 3.8 vCPU-hours."]}}